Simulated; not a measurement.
{"formula": "Lu3AgO6", "space_group": "P-1", "property": "refractive index and optical absorption", "method": {"name": "r²SCAN by independent particles, moved to HSE06's gap, without excitons, local fields, phonons or spin–orbit coupling", "program": "dft", "known_error": "In our tests on 54 crystals with direct gaps over 1.2 eV, it missed the refractive index measured below the gap by 3% on average, while Abbe numbers were about a quarter too high, and absorption near the edge was often only half the measured."}, "notes": ["r²SCAN puts lutetium's filled 4f level too high, so it may form the valence top here or mix into it, where a real crystal's doesn't.", "The onsets share the error of HSE06's gap. In our one test on a compound with trivalent Cu, Ag or Au, the mixed-valent AgO, HSE06's gap was a few tenths of an eV narrower than the measured one, though it often overstates other metals' gaps between d levels.", "Coordinates of k are in the reciprocal axes of the conventional cell.", "The remaining notes are on the crystal's structure and ground state.", "In our tests on oxides and fluorides of Cu or Ag that is beyond divalent, the gap in r²SCAN was typically 45 to 65% narrower than HSE06's, which may itself be too wide."], "caution": "Some of these results are doubtful; see the notes after them.", "values": {"refractive_index_at_long_wavelengths": 2.3, "electronic_permittivity": 5.31, "refractive_index_at_589_nm": 2.52, "refractive_index_at_589_nm_by_polarisation": {"at 34° from a": 2.05, "at 25° from c": 2.69, "at 17° from b": 2.76}, "birefringence_at_long_wavelengths": 0.497, "birefringence_at_589_nm": 0.71, "abbe_number": null, "onset_of_direct_absorption_at_1_per_μm_eV": 2.53, "onset_above_band_gap_eV": 0.35, "onset_of_direct_absorption_at_10_per_μm_eV": 2.84, "direct_absorption_at_589_nm_per_μm": 0, "efficiency_of_an_ideal_solar_cell_0.5_μm_thick_by_direct_absorption_percent": 10.5}, "structure": {"cell": {"a": 3.455, "b": 5.457, "c": 6.955, "alpha": 89.39, "beta": 77.22, "gamma": 88.67}, "sites": [["Ag", "1a", 0, 0, 0], ["Lu", "1b", 0, 0, 0.5], ["Lu", "2i", 0.3851, 0.5326, 0.7635], ["O", "2i", 0.1313, 0.1971, 0.2163], ["O", "2i", 0.1709, 0.6776, 0.1027], ["O", "2i", 0.474, 0.2567, 0.534]], "relaxed_in": "r²SCAN", "starting_structure": "a guess, made by putting other elements into another crystal's structure, and relaxing or resizing it with learned potentials"}, "ground_state": {"method": "r²SCAN", "program": "dft", "energy_above_hull_meV_per_atom": 0, "magnetic_order": "none"}, "notes_on_the_results": {"notes": ["Every transition is moved up by 1.20 eV, which makes the least direct gap 2.44 eV, as in HSE06. The band gap in HSE06 is 2.19 eV, and without phonons nothing is absorbed between the two.", "The transition across r²SCAN's least direct gap, at the zone-boundary point k = (0, 0.5, 0), is weak: its Kane energy 2|p|²/m is 0.08 eV, as a mean over polarisations. No transition at that point up to 3.0 eV higher has a mean Kane energy of 1 eV.", "Some polarisation reaches 1 per μm at 2.46 eV, and at 2.83 eV all of them do, a spread of 0.37 eV. The first polarisation lies at 44° from c and the last at 25° from a, 69° apart.", "Up to 9 eV, the mean ε₂, smoothed by 0.1 eV, has peaks of 6.4 at 3.5 eV, 2.1 at 4.9 eV, 2.0 at 5.4 eV and 2.4 at 6.2 eV.", "The mean index rises by 0.3448 from 656 to 486 nm, for an Abbe number of 4.4, which doesn't count, since the crystal absorbs at or near those wavelengths.", "Sunlight (AM1.5G) offers 10.9 mA/cm² above the band gap of 2.19 eV, of which a film 500 nm thick on a mirror, with no reflection at its front, absorbs 6.1 by direct transitions. With only the radiative loss of a perfect absorber with that gap, a film's efficiency would be 10.5%.", "Spin–orbit coupling, which is left out, narrows the band gap by 0.08 eV, and may move the onsets by as much.", "In hindsight, the test on AgO probably shows no error of HSE06's."]}, "run_times": {"this_property": ["HSE06 single point (10 atoms, 128 k-points): 25 s on 16 vCPUs (Intel Xeon).", "r²SCAN single point with independent-particle optics (10 atoms, 128 k-points, 109 bands, k·p interpolation between the k-points): 2.9 min on 4 vCPUs (Intel Xeon).", "r²SCAN single point with independent-particle optics (10 atoms, 128 k-points, 1 k-point for the optics, 29 empty bands): 72 s on 4 vCPUs (Intel Xeon).", "Together these used 23 vCPU-minutes."]}}